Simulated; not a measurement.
{"material": "amorphous SiO₂/largely crystalline HfO₂ with an oxide layer of 50% Ta and 50% Tl", "family": "dipole layers between amorphous silica and largely crystalline hafnia", "design": {"dopant": "Tl", "codopant": "Ta", "share": 50}, "added_cations_1e14_per_cm2": {"Ta": 3.63, "Tl": 3.63}, "method": "Learned potentials made this structure. NEP89 quenched the two films, and PET-MAD relaxed them, and then, with every mass set to 25 u, melted the middle of the stack at 5000 K, held it at 3200 K for 4.5 ps, cooled it to 1400 K in 9 ps and then to 100 K, and relaxed it. r²SCAN at 500 eV (PAW, Γ point, dipole correction) then relaxed it for up to 12 steps, towards 0.12 eV/Å. Atoms tagged 0 stayed where the potentials put them, and those tagged 2 moved as one body. The undoped stacks' and crystalline oxides' values were calculated beforehand in the DFT code, with the same PAW files. A threshold shift is the vacuum step of a blank, which is the same stack with a layer of HfO₂, less this stack's.", "check_against_measurements": "This method missed its check: for six elements, differences between mean shifts were 0.32 V off, where 0.25 was allowed and predicting no change gives 0.44. That supports a large change's direction, and not its size. The other quantities are unchecked. No measured shift was compared for Tl.", "limits": "There is no silicon channel, gate metal or fixed charge, and the layer was put at the interface by hand. The potentials have no explicit long-range electrostatics. PET-MAD's energies favour large dipoles more than r²SCAN's do, so it probably exaggerates differences between layers. The slab's free faces can set its gap. The melt's height is fixed by an assumed volume for each oxide, which the added thickness mostly repeats.", "note": "This is one small glass. Its step scatters from glass to glass by 0.6 to 1.2 V, depending on the layer, so only the mean of many is a prediction. A state's shares are as the DFT code divides it among the atoms, and another division would give other shares.", "zero_of_the_shifts": "The blank only adds HfO₂ to HfO₂, which should shift nothing, yet its vacuum step lies 0.26 ± 0.05 V from that of the stack with no layer, for an unknown cause. So the zero of these shifts is unsure by about that much, and those from the blank were mostly more negative than the measured ones.", "threshold_shift_of_all_cells_V": {"mean": -0.627, "standard_error": 0.073, "cells": 128, "mean_from_the_stack_with_no_layer": -0.362}, "r2SCAN": {"vacuum_step_hafnia_less_silica_eV": -1.009, "slab_gap_eV": 4.003, "highest_filled_state_shares": {"O": 0.75, "Si": 0.01, "Hf": 0.01, "Tl": 0.22, "Ta": 0.02}, "lowest_empty_state_shares": {"O": 0.33, "Si": 0.01, "Hf": 0.07, "Tl": 0.55, "Ta": 0.04}, "threshold_shift_V": -0.408, "largest_force_left_eV_per_angstrom": 0.166, "dopants": {"Ta": {"effective_coordination_number": 4.66, "oxygen_bond_angstrom": 1.907, "share_of_its_oxygens_on_Si": 0.35, "share_of_its_oxygens_on_Hf": 0.35}, "Tl": {"effective_coordination_number": 4.55, "oxygen_bond_angstrom": 2.735, "share_of_its_oxygens_on_Si": 0.18, "share_of_its_oxygens_on_Hf": 0.65}}, "Si_O_Si_bridges": 45, "oxygens_on_one_Si": 6, "O_O_bonds": 0}, "structure_from_the_learned_potentials": {"cell_angstrom": [10.5, 10.5, 30.0], "elements": "O O O O O O Si O O O O O Si Si O O Si O O Si O O Si Si O O O Si O Si Si O O O O O Si O O O Si O O Si Si Si O Si Si Si Si Si O O Si Si O O O O O Si O O Si O O O O O O O Hf O Hf Hf O Hf Hf Hf O Hf O O O O O O O Hf Hf O Hf Hf O O O O Hf O O O Hf O O O O Hf O O O O O Hf O O O Hf Hf Hf O Hf O O O Hf Hf O O O O O O O O O O Hf Hf O O O Hf O O O O Tl Ta Tl Ta O O Ta O O O Ta O O O Tl O Tl", "tags": "11011101000011110100001111110101011001101010001011111001111110011000000121112121222212212121211121221121211211122111211112222122112212222121112211111111111111111111", "positions_angstrom": [[8.542, 4.234, 11.839], [5.338, 1.014, 13.008], [5.738, 10.232, 6.564], [6.204, 9.052, 13.254], [3.124, 5.628, 14.19], [4.893, 1.706, 10.498], [6.43, 6.566, 7.793], [2.026, 5.31, 11.529], [1.25, 0.537, 7.678], [0.655, 1.933, 5.557], [3.642, 8.702, 7.003], [6.142, 5.999, 9.314], [5.325, 4.576, 12.122], [5.138, 6.832, 10.267], [10.064, 1.297, 9.364], [7.321, 2.057, 11.896], [0.728, 7.141, 8.194], [2.304, 2.012, 9.625], [9.621, 7.134, 5.647], [8.644, 1.46, 8.532], [10.139, 5.967, 7.951], [3.02, 0.403, 5.885], [6.829, 8.954, 11.751], [2.518, 0.079, 12.357], [6.699, 10.358, 10.996], [10.448, 1.207, 14.421], [10.093, 6.497, 11.683], [2.606, 4.666, 12.922], [0.461, 9.756, 5.452], [5.044, 10.099, 13.737], [0.999, 1.764, 8.714], [4.763, 6.007, 11.593], [2.16, 6.698, 7.541], [1.1, 7.244, 9.79], [6.129, 3.992, 10.847], [4.944, 6.432, 7.078], [1.363, 0.512, 6.061], [7.927, 2.663, 9.438], [8.345, 8.466, 11.85], [7.773, 0.113, 8.306], [3.584, 1.018, 9.829], [8.379, 9.39, 6.135], [3.971, 3.829, 12.569], [7.14, 9.61, 7.192], [4.124, 10.233, 6.942], [3.674, 7.267, 7.714], [10.063, 8.122, 13.781], [10.28, 2.947, 6.542], [1.162, 6.664, 11.307], [9.166, 7.351, 12.673], [1.099, 8.629, 13.528], [7.595, 3.297, 10.895], [1.431, 3.805, 13.557], [0.056, 8.493, 7.598], [9.87, 8.713, 6.146], [6.004, 1.187, 11.556], [3.039, 10.385, 10.836], [1.713, 8.865, 14.992], [6.388, 4.547, 13.37], [8.176, 6.351, 13.441], [2.427, 1.555, 12.924], [9.252, 5.818, 6.595], [8.962, 2.128, 7.08], [5.941, 8.067, 10.812], [8.033, 4.734, 13.342], [9.746, 4.379, 5.951], [3.961, 7.389, 9.309], [6.796, 8.162, 7.856], [7.65, 5.815, 7.0], [4.055, 0.388, 8.436], [0.745, 3.134, 7.858], [1.8, 7.568, 12.503], [5.104, 6.642, 23.018], [10.332, 4.315, 18.531], [5.192, 0.405, 19.163], [8.537, 5.646, 19.024], [5.103, 2.758, 24.491], [6.856, 8.26, 20.392], [3.354, 4.054, 24.121], [1.432, 0.432, 19.115], [1.604, 2.759, 24.494], [6.855, 9.305, 24.119], [10.354, 0.275, 22.733], [6.854, 2.804, 22.537], [5.042, 10.252, 15.309], [5.106, 8.01, 24.489], [5.104, 10.45, 24.543], [3.31, 1.438, 19.007], [3.352, 2.803, 22.536], [1.602, 5.616, 19.044], [3.354, 9.305, 24.119], [0.83, 3.296, 16.05], [6.852, 4.054, 24.121], [10.333, 3.069, 20.368], [4.982, 9.39, 20.466], [1.515, 4.183, 20.542], [3.354, 0.276, 22.729], [8.558, 2.544, 16.886], [8.602, 6.64, 23.019], [10.357, 8.055, 22.532], [1.608, 6.874, 20.848], [8.575, 1.689, 20.903], [10.354, 9.302, 24.12], [1.552, 1.669, 20.88], [3.355, 5.527, 22.732], [2.706, 1.091, 15.583], [5.105, 1.662, 20.88], [1.604, 6.64, 23.017], [6.815, 6.928, 18.862], [8.575, 6.93, 20.808], [10.155, 9.66, 18.916], [8.604, 8.009, 24.49], [8.604, 10.451, 24.548], [6.816, 3.087, 20.406], [3.323, 4.368, 18.862], [4.379, 9.895, 17.67], [10.355, 2.802, 22.539], [8.564, 0.382, 19.364], [10.318, 8.257, 20.414], [3.307, 2.983, 20.392], [1.84, 9.874, 17.464], [5.105, 1.391, 23.018], [3.355, 8.054, 22.534], [1.604, 5.2, 24.544], [5.104, 5.2, 24.546], [5.056, 5.56, 19.108], [1.604, 1.39, 23.021], [8.605, 2.76, 24.494], [6.968, 9.676, 18.844], [5.116, 6.863, 20.853], [8.6, 5.2, 24.547], [6.852, 5.526, 22.731], [10.346, 6.872, 18.95], [6.858, 8.055, 22.533], [1.604, 8.009, 24.488], [6.856, 0.278, 22.731], [1.605, 10.45, 24.546], [3.352, 8.128, 20.468], [10.353, 4.054, 24.123], [4.8, 5.468, 16.905], [3.361, 6.934, 18.887], [8.562, 9.448, 20.802], [8.606, 1.392, 23.022], [10.352, 5.527, 22.733], [1.775, 5.964, 16.944], [5.069, 4.163, 20.632], [6.771, 4.407, 18.782], [8.168, 0.997, 14.678], [3.347, 6.174, 15.995], [10.195, 8.287, 16.619], [9.592, 3.943, 16.466], [3.57, 9.653, 13.234], [10.289, 1.63, 18.942], [3.188, 9.819, 16.155], [8.614, 4.2, 20.512], [1.055, 9.932, 12.574], [1.748, 9.394, 20.375], [1.452, 2.14, 14.566], [8.719, 5.568, 16.98], [6.822, 1.666, 18.932], [3.89, 7.922, 15.919], [6.011, 3.059, 16.511], [8.79, 4.052, 14.594], [6.57, 8.247, 16.491]]}, "structure_after_r2SCAN": {"cell_angstrom": [10.5, 10.5, 30.0], "elements": "O O O O O O Si O O O O O Si Si O O Si O O Si O O Si Si O O O Si O Si Si O O O O O Si O O O Si O O Si Si Si O Si Si Si Si Si O O Si Si O O O O O Si O O Si O O O O O O O Hf O Hf Hf O Hf Hf Hf O Hf O O O O O O O Hf Hf O Hf Hf O O O O Hf O O O Hf O O O O Hf O O O O O Hf O O O Hf Hf Hf O Hf O O O Hf Hf O O O O O O O O O O Hf Hf O O O Hf O O O O Tl Ta Tl Ta O O Ta O O O Ta O O O Tl O Tl", "tags": "11011101000011110100001111110101011001101010001011111001111110011000000121112121222212212121211121221121211211122111211112222122112212222121112211111111111111111111", "positions_angstrom": [[8.196, 4.057, 11.832], [5.21, 0.589, 13.34], [5.738, 10.232, 6.564], [5.95, 8.611, 13.435], [2.456, 5.09, 14.265], [4.674, 1.262, 10.802], [6.43, 6.566, 7.793], [1.696, 4.905, 11.468], [1.25, 0.537, 7.678], [0.655, 1.933, 5.557], [3.642, 8.702, 7.003], [6.142, 5.999, 9.314], [4.978, 4.343, 12.007], [5.036, 6.702, 10.266], [10.059, 1.326, 9.361], [6.976, 1.955, 12.032], [0.728, 7.141, 8.194], [2.325, 2.042, 9.598], [9.621, 7.134, 5.647], [8.644, 1.46, 8.532], [10.139, 5.967, 7.951], [3.02, 0.403, 5.885], [6.638, 8.64, 11.955], [2.259, -0.336, 12.096], [6.723, 10.127, 11.383], [10.058, 0.63, 14.13], [9.88, 6.171, 11.597], [2.188, 4.213, 12.871], [0.461, 9.756, 5.452], [4.653, 9.59, 13.706], [0.999, 1.764, 8.714], [4.464, 5.769, 11.435], [2.16, 6.698, 7.541], [1.026, 7.082, 9.809], [5.795, 3.736, 10.736], [4.944, 6.432, 7.078], [1.363, 0.512, 6.061], [7.795, 2.506, 9.492], [8.067, 7.965, 11.898], [7.773, 0.113, 8.306], [3.448, 0.876, 9.829], [8.379, 9.39, 6.135], [3.654, 3.571, 12.517], [7.14, 9.61, 7.192], [4.124, 10.233, 6.942], [3.674, 7.267, 7.714], [9.857, 7.777, 13.722], [10.28, 2.947, 6.542], [0.957, 6.329, 11.246], [8.965, 6.907, 12.686], [0.825, 8.311, 13.301], [7.279, 3.083, 10.907], [1.041, 3.211, 13.341], [0.056, 8.493, 7.598], [9.87, 8.713, 6.146], [5.823, 0.866, 11.866], [2.573, 10.227, 10.515], [1.491, 8.797, 14.645], [6.014, 4.421, 13.272], [8.108, 5.933, 13.627], [2.207, 0.972, 13.003], [9.252, 5.818, 6.595], [8.962, 2.128, 7.08], [5.668, 7.954, 10.947], [7.661, 4.387, 13.367], [9.746, 4.379, 5.951], [3.961, 7.389, 9.309], [6.796, 8.162, 7.856], [7.65, 5.815, 7.0], [4.055, 0.388, 8.436], [0.745, 3.134, 7.858], [1.602, 7.14, 12.498], [4.156, 5.842, 23.078], [9.548, 3.486, 18.527], [4.323, -0.364, 19.264], [7.582, 4.861, 19.05], [4.155, 1.958, 24.552], [5.927, 7.451, 20.464], [2.405, 3.254, 24.182], [0.505, -0.373, 19.138], [0.656, 1.959, 24.554], [5.907, 8.505, 24.179], [9.406, -0.524, 22.793], [5.905, 2.005, 22.597], [4.241, 9.491, 15.22], [4.158, 7.21, 24.549], [4.155, 9.651, 24.604], [2.398, 0.614, 19.114], [2.404, 2.004, 22.597], [0.683, 4.8, 19.113], [2.406, 8.505, 24.179], [0.17, 2.726, 15.888], [5.903, 3.254, 24.181], [9.429, 2.252, 20.427], [4.031, 8.577, 20.496], [0.595, 3.387, 20.629], [2.406, -0.523, 22.79], [7.941, 1.816, 16.751], [7.654, 5.841, 23.079], [9.409, 7.255, 22.593], [0.666, 6.072, 20.911], [7.647, 0.891, 20.972], [9.406, 8.502, 24.18], [0.601, 0.861, 20.929], [2.407, 4.727, 22.792], [2.155, 0.755, 15.758], [4.202, 0.879, 20.952], [0.655, 5.841, 23.077], [5.885, 6.126, 18.931], [7.635, 6.123, 20.859], [9.235, 8.823, 18.936], [7.656, 7.21, 24.55], [7.655, 9.651, 24.608], [5.91, 2.292, 20.456], [2.388, 3.556, 18.912], [3.673, 9.262, 17.655], [9.406, 2.002, 22.599], [7.662, -0.443, 19.448], [9.394, 7.439, 20.465], [2.379, 2.18, 20.452], [0.949, 9.324, 17.368], [4.157, 0.591, 23.079], [2.407, 7.254, 22.595], [0.655, 4.4, 24.604], [4.155, 4.401, 24.606], [4.127, 4.757, 19.168], [0.656, 0.591, 23.081], [7.657, 1.96, 24.554], [6.062, 8.867, 18.952], [4.18, 6.057, 20.915], [7.652, 4.4, 24.608], [5.904, 4.727, 22.792], [9.412, 6.054, 19.009], [5.909, 7.255, 22.594], [0.655, 7.209, 24.548], [5.908, -0.521, 22.791], [0.656, 9.65, 24.607], [2.422, 7.314, 20.538], [9.405, 3.255, 24.183], [3.922, 4.787, 17.004], [2.428, 6.13, 18.951], [7.662, 8.639, 20.885], [7.658, 0.592, 23.082], [9.403, 4.727, 22.794], [0.82, 5.234, 16.986], [4.144, 3.356, 20.674], [5.845, 3.604, 18.82], [7.992, -0.063, 14.996], [2.458, 5.524, 16.129], [9.52, 7.342, 16.641], [8.938, 3.276, 16.477], [3.487, 9.225, 12.656], [9.353, 0.818, 18.996], [2.454, 9.416, 16.196], [7.722, 3.397, 20.503], [0.794, 9.472, 12.186], [0.834, 8.572, 20.357], [0.99, 1.623, 14.46], [7.872, 4.796, 17.035], [5.952, 0.882, 18.976], [2.791, 7.296, 16.198], [5.385, 2.485, 16.372], [8.231, 3.523, 14.596], [5.598, 7.485, 16.534]]}, "run_times": ["melt and quench of 2 cells with the learned potential PET-MAD, 64 runs (164 atoms): 2,117 to 5,622 s each on 4 vCPUs (AMD EPYC, Intel Xeon).", "r²SCAN relaxation, 128 runs (164 atoms): 115 to 777 s each on 16 vCPUs (AMD EPYC, Intel Xeon).", "HSE06 single point, 4 runs (164 atoms): 643 to 810 s each on 16 vCPUs (AMD EPYC)."]}